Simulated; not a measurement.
{"series": "Core levels of the products of the adsorption of N2O on Si(111)", "what_changes": "how the surface is ended", "about": "These values are gathered from the members' own records, and the series may have further members that aren't given here. A pair of members is compared in the methods that have both. The methods disagree on it if two put it in opposite orders, each by more than any stated margin, and it's otherwise too close to tell if one is within that margin. Signs are counted likewise. A percentage is null where the mean size is within the margin. Agreement between methods doesn't show that they're right.", "quantities": [{"quantity": "O 1s binding energy from the clean face's vacuum level, in eV", "methods_and_checks": ["Plane-wave PAW DFT in VASP 6.6.1, as the difference of total energies with and without a core hole, corrected on a surface for the hole's periodic images. Each functional takes the same structure, which r²SCAN+rVV10 in our DFT code relaxed, mostly from a learned potential's proposal. Each element's binding energies are tied to one measured line, so the functionals' agreement on their size shows little, and it's their changes between members that test them. The runs have a frozen core, and on our test molecules r²SCAN's 2p shifts of Al, Si, P and S were on average 6 to 7% larger than all-electron PySCF's, by up to 0.6 eV, and some metals' were off by as large a share or more. A small shift whose initial- and final-state parts nearly cancel can be off by a larger one. A member with unlike atoms of an element gives the sort that its note names. Unless the quantity names an element, that atom can be of another element from one member to the next, as the one that binds comes first. Outside metals each face has its own zero, its vacuum level, so a change of binding energy between faces includes that of their potentials, and spectra wouldn't show it as it stands. Members can differ in their site and coverage, and their own records have the known errors."], "members": [{"member": "Si(111), with one CH₃ on each top Si atom", "note": "1s of O in N2O, bonded to N, and to Si of the surface", "r²SCAN": 536.08, "HSE06": 536.07, "PBEsol": 536.15}, {"member": "Si(111), with one H on each top Si atom", "note": "1s of O, bonded to 2 Si of the surface", "r²SCAN": 535.82, "HSE06": 535.72, "PBEsol": 535.86}], "agreement": {"margin": 0.1, "all methods": {"on_each_member's_sign": {"agree": 2, "disagree": 0}, "on_each_pair's_order": {"agree": 1, "disagree": 0}}, "HSE06 against r²SCAN": {"on_each_member's_sign": {"agree": 2, "disagree": 0}, "on_each_pair's_order": {"agree": 1, "disagree": 0}, "mean_difference": -0.055, "mean_absolute_difference_as_percent_of_the_mean_size": 0.0, "mean_absolute_difference_in_changes_between_members_as_percent_of_their_mean_size": 34.6}, "PBEsol against r²SCAN": {"on_each_member's_sign": {"agree": 2, "disagree": 0}, "on_each_pair's_order": {"agree": 1, "disagree": 0}, "mean_difference": 0.055, "mean_absolute_difference_as_percent_of_the_mean_size": 0.0, "mean_absolute_difference_in_changes_between_members_as_percent_of_their_mean_size": 11.5}}}, {"quantity": "shift from free N2O's O bonded to N, in eV", "methods_and_checks": ["Plane-wave PAW DFT in VASP 6.6.1, as the difference of total energies with and without a core hole, corrected on a surface for the hole's periodic images. Each functional takes the same structure, which r²SCAN+rVV10 in our DFT code relaxed, mostly from a learned potential's proposal. Each element's binding energies are tied to one measured line, so the functionals' agreement on their size shows little, and it's their changes between members that test them. The runs have a frozen core, and on our test molecules r²SCAN's 2p shifts of Al, Si, P and S were on average 6 to 7% larger than all-electron PySCF's, by up to 0.6 eV, and some metals' were off by as large a share or more. A small shift whose initial- and final-state parts nearly cancel can be off by a larger one. A member with unlike atoms of an element gives the sort that its note names. Unless the quantity names an element, that atom can be of another element from one member to the next, as the one that binds comes first. Outside metals each face has its own zero, its vacuum level, so a change of binding energy between faces includes that of their potentials, and spectra wouldn't show it as it stands. Members can differ in their site and coverage, and their own records have the known errors."], "members": [{"member": "Si(111), with one CH₃ on each top Si atom", "note": "1s of O in N2O, bonded to N, and to Si of the surface; counted from free N2O's O bonded to N", "r²SCAN": -5.72, "HSE06": -5.61, "PBEsol": -5.67}, {"member": "Si(111), with one H on each top Si atom", "note": "1s of O, bonded to 2 Si of the surface; counted from free N2O's O bonded to N", "r²SCAN": -5.99, "HSE06": -5.96, "PBEsol": -5.96}], "agreement": {"margin": 0.1, "all methods": {"on_each_member's_sign": {"agree": 2, "disagree": 0}, "on_each_pair's_order": {"agree": 1, "disagree": 0}}, "HSE06 against r²SCAN": {"on_each_member's_sign": {"agree": 2, "disagree": 0}, "on_each_pair's_order": {"agree": 1, "disagree": 0}, "mean_difference": 0.07, "mean_absolute_difference_as_percent_of_the_mean_size": 1.2, "mean_absolute_difference_in_changes_between_members_as_percent_of_their_mean_size": 29.6}, "PBEsol against r²SCAN": {"on_each_member's_sign": {"agree": 2, "disagree": 0}, "on_each_pair's_order": {"agree": 1, "disagree": 0}, "mean_difference": 0.04, "mean_absolute_difference_as_percent_of_the_mean_size": 0.7, "mean_absolute_difference_in_changes_between_members_as_percent_of_their_mean_size": 7.4}}}, {"quantity": "N 1s binding energy from the clean face's vacuum level, in eV", "methods_and_checks": ["Plane-wave PAW DFT in VASP 6.6.1, as the difference of total energies with and without a core hole, corrected on a surface for the hole's periodic images. Each functional takes the same structure, which r²SCAN+rVV10 in our DFT code relaxed, mostly from a learned potential's proposal. Each element's binding energies are tied to one measured line, so the functionals' agreement on their size shows little, and it's their changes between members that test them. The runs have a frozen core, and on our test molecules r²SCAN's 2p shifts of Al, Si, P and S were on average 6 to 7% larger than all-electron PySCF's, by up to 0.6 eV, and some metals' were off by as large a share or more. A small shift whose initial- and final-state parts nearly cancel can be off by a larger one. A member with unlike atoms of an element gives the sort that its note names. Unless the quantity names an element, that atom can be of another element from one member to the next, as the one that binds comes first. Outside metals each face has its own zero, its vacuum level, so a change of binding energy between faces includes that of their potentials, and spectra wouldn't show it as it stands. Members can differ in their site and coverage, and their own records have the known errors."], "members": [{"member": "Si(111), with one CH₃ on each top Si atom", "note": "1s of N in N2O, bonded to N, and to C of the surface; its own record has a doubt. Its energy was slow to settle, probably as electrons drifted into a level that the hole pulls down, so every functional's value may include some or all of that transfer.", "r²SCAN": 403.39, "HSE06": 403.77, "PBEsol": 403.47}, {"member": "Si(111), with one H on each top Si atom", "note": "1s of N in N2 (which has no bond to the surface), bonded to N; its own record has a doubt. Its energy was slow to settle, probably as electrons drifted into a level that the hole pulls down, so every functional's value may include some or all of that transfer.", "r²SCAN": 406.18, "HSE06": 406.68, "PBEsol": 406.15}], "agreement": {"margin": 0.1, "all methods": {"on_each_member's_sign": {"agree": 2, "disagree": 0}, "on_each_pair's_order": {"agree": 1, "disagree": 0}}, "HSE06 against r²SCAN": {"on_each_member's_sign": {"agree": 2, "disagree": 0}, "on_each_pair's_order": {"agree": 1, "disagree": 0}, "mean_difference": 0.44, "mean_absolute_difference_as_percent_of_the_mean_size": 0.1, "mean_absolute_difference_in_changes_between_members_as_percent_of_their_mean_size": 4.3}, "PBEsol against r²SCAN": {"on_each_member's_sign": {"agree": 2, "disagree": 0}, "on_each_pair's_order": {"agree": 1, "disagree": 0}, "mean_difference": 0.025, "mean_absolute_difference_as_percent_of_the_mean_size": 0.0, "mean_absolute_difference_in_changes_between_members_as_percent_of_their_mean_size": 3.9}}}, {"quantity": "shift from free N2O's N bonded to N, in eV", "methods_and_checks": ["Plane-wave PAW DFT in VASP 6.6.1, as the difference of total energies with and without a core hole, corrected on a surface for the hole's periodic images. Each functional takes the same structure, which r²SCAN+rVV10 in our DFT code relaxed, mostly from a learned potential's proposal. Each element's binding energies are tied to one measured line, so the functionals' agreement on their size shows little, and it's their changes between members that test them. The runs have a frozen core, and on our test molecules r²SCAN's 2p shifts of Al, Si, P and S were on average 6 to 7% larger than all-electron PySCF's, by up to 0.6 eV, and some metals' were off by as large a share or more. A small shift whose initial- and final-state parts nearly cancel can be off by a larger one. A member with unlike atoms of an element gives the sort that its note names. Unless the quantity names an element, that atom can be of another element from one member to the next, as the one that binds comes first. Outside metals each face has its own zero, its vacuum level, so a change of binding energy between faces includes that of their potentials, and spectra wouldn't show it as it stands. Members can differ in their site and coverage, and their own records have the known errors."], "members": [{"member": "Si(111), with one CH₃ on each top Si atom", "note": "1s of N in N2O, bonded to N, and to C of the surface; counted from free N2O's N bonded to N; its own record has a doubt. Its energy was slow to settle, probably as electrons drifted into a level that the hole pulls down, so every functional's value may include some or all of that transfer.", "r²SCAN": -5.13, "HSE06": -4.96, "PBEsol": -5.0}, {"member": "Si(111), with one H on each top Si atom", "note": "1s of N in N2 (which has no bond to the surface), bonded to N; counted from free N2O's N bonded to N; its own record has a doubt. Its energy was slow to settle, probably as electrons drifted into a level that the hole pulls down, so every functional's value may include some or all of that transfer.", "r²SCAN": -2.34, "HSE06": -2.05, "PBEsol": -2.31}], "agreement": {"margin": 0.1, "all methods": {"on_each_member's_sign": {"agree": 2, "disagree": 0}, "on_each_pair's_order": {"agree": 1, "disagree": 0}}, "HSE06 against r²SCAN": {"on_each_member's_sign": {"agree": 2, "disagree": 0}, "on_each_pair's_order": {"agree": 1, "disagree": 0}, "mean_difference": 0.23, "mean_absolute_difference_as_percent_of_the_mean_size": 6.2, "mean_absolute_difference_in_changes_between_members_as_percent_of_their_mean_size": 4.3}, "PBEsol against r²SCAN": {"on_each_member's_sign": {"agree": 2, "disagree": 0}, "on_each_pair's_order": {"agree": 1, "disagree": 0}, "mean_difference": 0.08, "mean_absolute_difference_as_percent_of_the_mean_size": 2.1, "mean_absolute_difference_in_changes_between_members_as_percent_of_their_mean_size": 3.6}}}, {"quantity": "shift from the substrate's own line, of a surface atom that the species has changed, in eV", "methods_and_checks": ["Plane-wave PAW DFT in VASP 6.6.1, as the difference of total energies with and without a core hole, corrected on a surface for the hole's periodic images. Each functional takes the same structure, which r²SCAN+rVV10 in our DFT code relaxed, mostly from a learned potential's proposal. Each element's binding energies are tied to one measured line, so the functionals' agreement on their size shows little, and it's their changes between members that test them. The runs have a frozen core, and on our test molecules r²SCAN's 2p shifts of Al, Si, P and S were on average 6 to 7% larger than all-electron PySCF's, by up to 0.6 eV, and some metals' were off by as large a share or more. A small shift whose initial- and final-state parts nearly cancel can be off by a larger one. A member with unlike atoms of an element gives the sort that its note names. Unless the quantity names an element, that atom can be of another element from one member to the next, as the one that binds comes first. Outside metals each face has its own zero, its vacuum level, so a change of binding energy between faces includes that of their potentials, and spectra wouldn't show it as it stands. Members can differ in their site and coverage, and their own records have the known errors."], "members": [{"member": "Si(111), with one CH₃ on each top Si atom", "note": "2p3/2 of surface Si bonded to 3 Si, and to O of the species", "r²SCAN": 0.9, "HSE06": 0.91, "PBEsol": 0.8}, {"member": "Si(111), with one H on each top Si atom", "note": "2p3/2 of surface Si bonded to H and 2 Si, and to O of the species", "r²SCAN": 0.86, "HSE06": 0.82, "PBEsol": 0.73}], "agreement": {"margin": 0.1, "all methods": {"on_each_member's_sign": {"agree": 2, "disagree": 0}, "on_each_pair's_order": {"agree": 0, "disagree": 0, "too_close_to_tell": 1}}, "HSE06 against r²SCAN": {"on_each_member's_sign": {"agree": 2, "disagree": 0}, "on_each_pair's_order": {"agree": 0, "disagree": 0, "too_close_to_tell": 1}, "mean_difference": -0.015, "mean_absolute_difference_as_percent_of_the_mean_size": 2.8, "mean_absolute_difference_in_changes_between_members_as_percent_of_their_mean_size": null}, "PBEsol against r²SCAN": {"on_each_member's_sign": {"agree": 2, "disagree": 0}, "on_each_pair's_order": {"agree": 0, "disagree": 0, "too_close_to_tell": 1}, "mean_difference": -0.115, "mean_absolute_difference_as_percent_of_the_mean_size": 13.1, "mean_absolute_difference_in_changes_between_members_as_percent_of_their_mean_size": null}}}]}